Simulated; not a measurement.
{"formula": "Sc2Pd8P", "space_group": "Immm", "property": "relaxed structure and formation energy", "method": {"name": "r²SCAN", "program": "dft", "known_error": "On alloys and other crystals with few anions or none in our tests, it missed measured formation enthalpies by 0.05 eV per atom and volumes by 1.5% on average. Its competing phases and elements may have used any of our builds. Put on one zero, their energies agreed within 0.13 meV per atom in nine of ten, but about one magnetic run in fifty ended in another state."}, "notes": ["A learned potential took the relaxation's first steps, and DFT finished it. No distortion of lower symmetry was looked for, except any that an order of spins or orbitals brings, so the crystal may be unstable against one.", "The hull is built from a list of measured and predicted phases of these elements, in the same method. Most of those were relaxed by a learned potential and then loosely by DFT, which in a few left the potential's cell as it was.", "In our tests the cohesive energies of 22 transition metals missed by 0.4 eV per atom on average, and a compound carries its elements' errors in proportion.", "The states at the Fermi level are averaged over about 0.1 eV.", "A label such as Pd1 counts that element's sites, in the structure's order.", "The formation energy is relative to hcp Sc (ferromagnetic in r²SCAN, unlike the real metal; the moments lower that metal by about 40 meV per Sc atom), fcc Pd (ferromagnetic in r²SCAN, unlike the real metal; the moments lower that metal by about 10 meV per Pd atom) and black P (measured enthalpies usually start from red P or else from white P, which lies higher).", "Our list of phases has no other structure of this formula, so none was compared."], "structure": {"cell": {"a": 4.522, "b": 5.647, "c": 13.53}, "sites": [["Sc", "4i", 0, 0, 0.1884], ["Pd", "4g", 0, 0.2539, 0], ["Pd", "4j", 0.5, 0, 0.3102], ["Pd", "8l", 0, 0.2557, 0.3701], ["P", "2c", 0.5, 0.5, 0]], "relaxed_in": "r²SCAN", "before_relaxation": {"source": "a calculated one from the Alexandria database", "space_group": "Immm", "cell": {"a": 4.552, "b": 5.696, "c": 13.63}, "sites": [["Sc", "4i", 0, 0, 0.1884], ["Pd", "4g", 0, 0.2541, 0], ["Pd", "4j", 0.5, 0, 0.3106], ["Pd", "8l", 0, 0.2559, 0.37], ["P", "2c", 0.5, 0.5, 0]]}}, "values": {"formation_energy_eV_per_atom": -0.742, "energy_above_hull_meV_per_atom": 84, "cohesive_energy_eV_per_atom": 4.76, "band_gap_eV": 0.0, "states_at_fermi_level_per_eV_per_atom": 0.35, "unenhanced_sommerfeld_coefficient_mJ_per_K2_per_mol_of_atoms": 0.82, "density_g_per_cm3": 9.35, "volume_Å3_per_atom": 15.7, "magnetic_order": "none", "dimensions_of_bonding": 3, "is_polar": false, "nearest_neighbours_Å": {"Pd–P": 2.27, "Sc–Pd": 2.76}, "neighbours": {"Sc": "12 Pd at 2.76 to 2.93 Å [anticuboctahedron]", "Pd1": "2 P at 2.65 Å, 8 Pd at 2.78 to 2.92 Å and 2 Sc at 2.93 Å", "Pd2": "4 Sc (2 at 2.80 and 2 at 2.82 Å) and 8 Pd (6 at 2.80 and 2 at 2.92 Å) [anticuboctahedron]", "Pd3": "1 P at 2.27 Å, 7 Pd at 2.76 to 2.89 Å and 3 Sc (2 at 2.76 and 1 at 2.85 Å)", "P": "8 Pd (4 at 2.27 and 4 at 2.65 Å) [distorted PPd₈ cube]"}, "shortest_distances_of_other_pairs_Å": {"Sc–Sc": 3.98}, "lowest_mixture_of_other_formulas": [{"formula": "ScPd5P", "space_group": "P4/mmm", "share_of_atoms": 0.636, "formation_energy_eV_per_atom": -0.804, "structure_is_from": "Alexandria"}, {"formula": "ScPd3", "space_group": "Pm-3m", "share_of_atoms": 0.364, "formation_energy_eV_per_atom": -0.867, "structure_is_from": "the Materials Project"}], "energy_above_that_mixture_meV_per_atom": 84}, "notes_on_the_results": {"notes": ["No lower state came from starting with parallel spins."]}, "run_times": {"relaxation_and_ground_state": ["The learned potential PET-MAD, first guess at the structure, which DFT may not use (11 atoms): 10 s on 4 vCPUs (Intel Xeon).", "r²SCAN single point, 5 runs (11 atoms): from 12 s (200 k-points, light settings) to 33 s (540 k-points) on 4 vCPUs (Intel Xeon), summing to 1.7 min.", "r²SCAN relaxation (11 atoms, 240 k-points, 5 steps): 17 s on 16 vCPUs (Intel Xeon).", "r²SCAN single point with band energies (11 atoms, 240 k-points, bands at 233 k-points): 13 s on 16 vCPUs (Intel Xeon).", "Together these used 15 vCPU-minutes."]}}